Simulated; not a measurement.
{"series": "Core levels after a step on amorphous SiO₂ with 4.1 OH per nm²: Sn(NMe₂)₄ loses one NMe₂ after another, the first as it arrives from the gas", "what_changes": "the number of ligands already lost", "about": "These values are gathered from the members' own records, and the series may have further members that aren't given here. A pair of members is compared in the methods that have both. The methods disagree on it if two put it in opposite orders, each by more than any stated margin, and it's otherwise too close to tell if one is within that margin. Signs are counted likewise. A percentage is null where the mean size is within the margin. Agreement between methods doesn't show that they're right.", "quantities": [{"quantity": "Sn 3d5/2 binding energy from the clean face's vacuum level, in eV", "methods_and_checks": ["Plane-wave PAW DFT in VASP 6.6.1, as the difference of total energies with and without a core hole, corrected on a surface for the hole's periodic images. Each functional takes the same structure, which r²SCAN+rVV10 in our DFT code relaxed, mostly from a learned potential's proposal. Each element's binding energies are tied to one measured line, so the functionals' agreement on their size shows little, and it's their changes between members that test them. The runs have a frozen core, and on our test molecules r²SCAN's 2p shifts of Al, Si, P and S were on average 6 to 7% larger than all-electron PySCF's, by up to 0.6 eV, and some metals' were off by as large a share or more. A small shift whose initial- and final-state parts nearly cancel can be off by a larger one. A member with unlike atoms of an element gives the sort that its note names. Unless the quantity names an element, that atom can be of another element from one member to the next, as the one that binds comes first. Outside metals each face has its own zero, its vacuum level, so a change of binding energy between faces includes that of their potentials, and spectra wouldn't show it as it stands. Members can differ in their site and coverage, and their own records have the known errors."], "members": [{"member": "0", "note": "3d5/2 of Sn in C6H18N3Sn, bonded to 3 N, and to O of the surface; its sort is unchecked against measurements", "r²SCAN": 492.62, "HSE06": 492.75, "PBEsol": 492.41}, {"member": "1", "note": "3d5/2 of Sn in C4H12N2Sn, bonded to 2 N, and to 2 O of the surface; its sort is unchecked against measurements", "r²SCAN": 493.24, "HSE06": 493.39, "PBEsol": 493.01}, {"member": "2", "note": "3d5/2 of Sn in C2H6NSn, bonded to N, and to 3 O of the surface; its sort is unchecked against measurements", "r²SCAN": 493.4, "HSE06": 493.57, "PBEsol": 493.16}], "agreement": {"margin": 0.1, "all methods": {"on_each_member's_sign": {"agree": 3, "disagree": 0}, "on_each_pair's_order": {"agree": 3, "disagree": 0}}, "HSE06 against r²SCAN": {"on_each_member's_sign": {"agree": 3, "disagree": 0}, "on_each_pair's_order": {"agree": 3, "disagree": 0}, "mean_difference": 0.15, "mean_absolute_difference_as_percent_of_the_mean_size": 0.0, "mean_absolute_difference_in_changes_between_members_as_percent_of_their_mean_size": 5.1}, "PBEsol against r²SCAN": {"on_each_member's_sign": {"agree": 3, "disagree": 0}, "on_each_pair's_order": {"agree": 3, "disagree": 0}, "mean_difference": -0.227, "mean_absolute_difference_as_percent_of_the_mean_size": 0.0, "mean_absolute_difference_in_changes_between_members_as_percent_of_their_mean_size": 3.8}}}, {"quantity": "N 1s binding energy from the clean face's vacuum level, in eV", "methods_and_checks": ["Plane-wave PAW DFT in VASP 6.6.1, as the difference of total energies with and without a core hole, corrected on a surface for the hole's periodic images. Each functional takes the same structure, which r²SCAN+rVV10 in our DFT code relaxed, mostly from a learned potential's proposal. Each element's binding energies are tied to one measured line, so the functionals' agreement on their size shows little, and it's their changes between members that test them. The runs have a frozen core, and on our test molecules r²SCAN's 2p shifts of Al, Si, P and S were on average 6 to 7% larger than all-electron PySCF's, by up to 0.6 eV, and some metals' were off by as large a share or more. A small shift whose initial- and final-state parts nearly cancel can be off by a larger one. A member with unlike atoms of an element gives the sort that its note names. Unless the quantity names an element, that atom can be of another element from one member to the next, as the one that binds comes first. Outside metals each face has its own zero, its vacuum level, so a change of binding energy between faces includes that of their potentials, and spectra wouldn't show it as it stands. Members can differ in their site and coverage, and their own records have the known errors."], "members": [{"member": "0", "note": "1s of N in C6H18N3Sn, bonded to 2 C and Sn; its sort is unchecked against measurements", "r²SCAN": 404.0, "HSE06": 404.04, "PBEsol": 404.12}, {"member": "1", "note": "1s of N in C4H12N2Sn, bonded to 2 C and Sn; the mean of 1 at 404.31 and 1 at 404.90 in r²SCAN; its sort is unchecked against measurements", "r²SCAN": 404.61, "HSE06": 404.71, "PBEsol": 404.76}, {"member": "2", "note": "1s of N in C2H6NSn, bonded to 2 C and Sn; its sort is unchecked against measurements", "r²SCAN": 404.35, "HSE06": 404.44, "PBEsol": 404.51}], "agreement": {"margin": 0.1, "all methods": {"on_each_member's_sign": {"agree": 3, "disagree": 0}, "on_each_pair's_order": {"agree": 3, "disagree": 0}}, "HSE06 against r²SCAN": {"on_each_member's_sign": {"agree": 3, "disagree": 0}, "on_each_pair's_order": {"agree": 3, "disagree": 0}, "mean_difference": 0.0767, "mean_absolute_difference_as_percent_of_the_mean_size": 0.0, "mean_absolute_difference_in_changes_between_members_as_percent_of_their_mean_size": 9.8}, "PBEsol against r²SCAN": {"on_each_member's_sign": {"agree": 3, "disagree": 0}, "on_each_pair's_order": {"agree": 3, "disagree": 0}, "mean_difference": 0.143, "mean_absolute_difference_as_percent_of_the_mean_size": 0.0, "mean_absolute_difference_in_changes_between_members_as_percent_of_their_mean_size": 6.6}}}, {"quantity": "C 1s binding energy from the clean face's vacuum level, in eV", "methods_and_checks": ["Plane-wave PAW DFT in VASP 6.6.1, as the difference of total energies with and without a core hole, corrected on a surface for the hole's periodic images. Each functional takes the same structure, which r²SCAN+rVV10 in our DFT code relaxed, mostly from a learned potential's proposal. Each element's binding energies are tied to one measured line, so the functionals' agreement on their size shows little, and it's their changes between members that test them. The runs have a frozen core, and on our test molecules r²SCAN's 2p shifts of Al, Si, P and S were on average 6 to 7% larger than all-electron PySCF's, by up to 0.6 eV, and some metals' were off by as large a share or more. A small shift whose initial- and final-state parts nearly cancel can be off by a larger one. A member with unlike atoms of an element gives the sort that its note names. Unless the quantity names an element, that atom can be of another element from one member to the next, as the one that binds comes first. Outside metals each face has its own zero, its vacuum level, so a change of binding energy between faces includes that of their potentials, and spectra wouldn't show it as it stands. Members can differ in their site and coverage, and their own records have the known errors."], "members": [{"member": "0", "note": "1s of C in C6H18N3Sn, bonded to 3 H and N; its sort is unchecked against measurements", "r²SCAN": 291.4, "HSE06": 291.44, "PBEsol": 291.34}, {"member": "1", "note": "1s of C in C4H12N2Sn, bonded to 3 H and N; its sort is unchecked against measurements", "r²SCAN": 291.64, "HSE06": 291.67, "PBEsol": 291.59}, {"member": "2", "note": "1s of C in C2H6NSn, bonded to 3 H and N; its sort is unchecked against measurements", "r²SCAN": 291.31, "HSE06": 291.34, "PBEsol": 291.27}], "agreement": {"margin": 0.1, "all methods": {"on_each_member's_sign": {"agree": 3, "disagree": 0}, "on_each_pair's_order": {"agree": 2, "disagree": 0, "too_close_to_tell": 1}}, "HSE06 against r²SCAN": {"on_each_member's_sign": {"agree": 3, "disagree": 0}, "on_each_pair's_order": {"agree": 2, "disagree": 0, "too_close_to_tell": 1}, "mean_difference": 0.0333, "mean_absolute_difference_as_percent_of_the_mean_size": 0.0, "mean_absolute_difference_in_changes_between_members_as_percent_of_their_mean_size": 3.0}, "PBEsol against r²SCAN": {"on_each_member's_sign": {"agree": 3, "disagree": 0}, "on_each_pair's_order": {"agree": 2, "disagree": 0, "too_close_to_tell": 1}, "mean_difference": -0.05, "mean_absolute_difference_as_percent_of_the_mean_size": 0.0, "mean_absolute_difference_in_changes_between_members_as_percent_of_their_mean_size": 6.1}}}, {"quantity": "shift from the substrate's own line, of a surface atom that the species has changed, in eV", "methods_and_checks": ["Plane-wave PAW DFT in VASP 6.6.1, as the difference of total energies with and without a core hole, corrected on a surface for the hole's periodic images. Each functional takes the same structure, which r²SCAN+rVV10 in our DFT code relaxed, mostly from a learned potential's proposal. Each element's binding energies are tied to one measured line, so the functionals' agreement on their size shows little, and it's their changes between members that test them. The runs have a frozen core, and on our test molecules r²SCAN's 2p shifts of Al, Si, P and S were on average 6 to 7% larger than all-electron PySCF's, by up to 0.6 eV, and some metals' were off by as large a share or more. A small shift whose initial- and final-state parts nearly cancel can be off by a larger one. A member with unlike atoms of an element gives the sort that its note names. Unless the quantity names an element, that atom can be of another element from one member to the next, as the one that binds comes first. Outside metals each face has its own zero, its vacuum level, so a change of binding energy between faces includes that of their potentials, and spectra wouldn't show it as it stands. Members can differ in their site and coverage, and their own records have the known errors."], "members": [{"member": "0", "note": "1s of surface O bonded to Si, and to Sn of the species; its sort is unchecked against measurements", "r²SCAN": -0.87, "HSE06": -0.83, "PBEsol": -0.82}, {"member": "1", "note": "1s of surface O bonded to Si, and to Sn of the species; its sort is unchecked against measurements", "r²SCAN": -0.77, "HSE06": -0.73, "PBEsol": -0.71}, {"member": "2", "note": "1s of surface O bonded to Si, and to Sn of the species; its sort is unchecked against measurements", "r²SCAN": -0.81, "HSE06": -0.77, "PBEsol": -0.76}], "agreement": {"margin": 0.1, "all methods": {"on_each_member's_sign": {"agree": 3, "disagree": 0}, "on_each_pair's_order": {"agree": 0, "disagree": 0, "too_close_to_tell": 3}}, "HSE06 against r²SCAN": {"on_each_member's_sign": {"agree": 3, "disagree": 0}, "on_each_pair's_order": {"agree": 0, "disagree": 0, "too_close_to_tell": 3}, "mean_difference": 0.04, "mean_absolute_difference_as_percent_of_the_mean_size": 4.9, "mean_absolute_difference_in_changes_between_members_as_percent_of_their_mean_size": null}, "PBEsol against r²SCAN": {"on_each_member's_sign": {"agree": 3, "disagree": 0}, "on_each_pair's_order": {"agree": 0, "disagree": 0, "too_close_to_tell": 3}, "mean_difference": 0.0533, "mean_absolute_difference_as_percent_of_the_mean_size": 6.5, "mean_absolute_difference_in_changes_between_members_as_percent_of_their_mean_size": null}}}]}